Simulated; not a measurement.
{"stack_from_the_bottom_up": "Mo(110) | about 7.5 C atoms per nm² | Mo(110)", "subject": "The electrical resistance and the adhesion of a join that holds foreign atoms, such as an etch, a precursor or the air leaves, as at the floor of a via in a chip's wiring.", "series": ["Conductors on both sides of about 7.5 C atoms per nm² (what changes is the conductor)", "Mo(110) | about 7.5 C atoms per nm² | another conductor (what changes is that conductor, and with it the match of the lattices)", "C between two crystals of Mo(110) (what changes is its amount)", "About 7.5 foreign atoms per nm² between two crystals of Mo(110) (what changes is their element)"], "method": {"structure": "Plane-wave PAW r²SCAN in our DFT code, at 0 K, with a smooth cutoff centred on 450 eV and no spin–orbit coupling. The slab has 84 atoms and 56 Å², with vacuum beyond it and a dipole correction. Its crystals share one plane lattice, at which each bulk was relaxed along the normal. Each lead's outer planes keep that bulk's spacing, and the upper ones move as one block. The rest was relaxed with 14 k-points in the plane and 0.2 eV of Gaussian smearing, without spin.", "search": "The learned potentials PET-MAD-XS and PET-MAD proposed forms, in 720 relaxations and short anneals. Those varied each crystal's translation and twin, the foreign atoms' places, and the number of each lead's atoms at its face (by whole formula units), which come from or go to its bulk. 4 of 4 independent searches ended within 0.01 J/m² of PET-MAD's lowest. r²SCAN relaxed 12 forms, and the lowest that kept both leads' crystals whole is given. The faces, their orientation and the repeat were chosen, and the foreign atoms were kept at the join and from forming a gas's molecules, so their loss wasn't tried.", "resistance": "Landauer transmission at zero bias between two semi-infinite perfect crystals, from plane-wave PAW DFT in our DFT code, in r²SCAN, PBEsol and LAK (the meta-GGA of Lebeda, Aschebrock and Kümmel), all on one structure. The junction's potential comes from a slab of 164 atoms, with about 15 Å or more of each crystal, k-points that span 38 Å or more, a Gaussian smearing of 0.1 eV and no search for lower electronic states. Each crystal's potential comes from a bulk run of its own. The plane waves fade out smoothly around 450 eV in r²SCAN, 390 eV in PBEsol and 570 eV in LAK. The conductance per area, G, is averaged over the electrons' energies at 300 K, with the atoms at rest, and is summed over 100 inequivalent k-points in r²SCAN, on a fixed mesh of 14×14. With G₁ and G₂ the perfect crystals' ballistic conductances, the specific resistance is 1/G − (1/G₁ + 1/G₂)/2, a formula that takes the arriving electrons' directions to be randomised. 1 fΩ m² is 10⁻¹⁵ Ω m².", "adhesion": "The work of separation is the least that was found for a cut at the join, with the foreign atoms free to take any place on either face, so a fast crack may need more. The leads' atoms only relax after each such move, though that can rebuild a face. None comes from or goes to the bulk on parting, so the faces keep any vacancies of the join. The potentials relaxed 868 partings, and r²SCAN their best 6. Those came from two independent searches, whose works agreed within 0.01 J/m². They tried other places for the foreign atoms only in cuts that ran among them or within about a plane of the nearest, though then from any depth, and only relaxed the other cuts. Each half keeps the stack's plane lattice, and was shaken and relaxed by r²SCAN, with no other search for reconstructions. The energies are single points with 32 k-points and 0.15 eV of smearing, extrapolated to none, each with a search for lower electronic states, which tries other magnetic orders in r²SCAN only. PBEsol and RPBE use r²SCAN's structures, scaled evenly to their own mean volume of the two leads."}, "checks_and_errors": {"resistance": "This method missed its lab check. On sharp joins of 27 pairs of elemental metals, the main method differed from the resistances measured in cold, mostly sputtered multilayers by a factor of 1.8 on average, with 16 too high, and several off by over threefold. A magnet counted by a quarter of the sum of its two spins' resistances. Without the 4 pairs that mix most in those samples the mean factor was 1.6. Where two pairs' measurements differ by over 75%, it ordered them rightly 83% of the time. Through a layer of h-BN it was many orders of magnitude under the one measurement, whose transferred sheet may not have been in clean contact. We found no usable measurement for a conducting liner, a residue or a compound's join. As a second code, SIESTA with TBtrans repeated 88 of our smaller junctions in PBEsol, on the same structures and by the same formula. Of those, 53 had a liner or residue, and 81 were drawn at random. It gave no result on 2 more. It hadn't finished 2 more. Our DFT code's whole resistance differed from SIESTA's by a median 1.9%, and by at most 17%.", "adhesion": "Works of adhesion missed our lab check, on 12 similar pairs, nearly all with Cu. Clean cells at 0 K differed from the measurements, most of which were made hot, by 99% of their size on average (10 too high).", "our_tests_of_these_stacks": "In 12 stacks, longer leads with refined k-points moved the resistance by under 4%, but by 9% through graphene. In eight, denser k-points moved the work by under 1%. The structure is far less sure. Nearly tied forms have differed twofold in resistance. In ten such joins a repeat of 1.6 to 2 times the area, with nearly the same amount, changed the resistance by a median 11% and by up to 33%. It changed the work by a median 11% and by up to 43%, except that the weakest join's doubled. Those changes include any misses of the searches. In 12 drawn at random, a search of twice the effort from another seed ended over 0.01 J/m² lower twice and higher twice, by up to 0.09 J/m² (about 4% of a typical work). ", "limits": "A join with foreign atoms is in the lowest form that was found with the conductors' faces free to rearrange, and not as a process would leave it. Leads of one conductor are aligned or twinned, so their clean join has no ordinary grain boundary and little or no resistance, whereas two conductors' has its own. The repeat is too small for wide islands. Semilocal functionals can make an oxide or a halide conduct too well."}, "layers_in_r²SCAN": {"lower Mo": {"crystal": "bcc", "surface_cells": 8, "principal_strains_in_the_plane_percent": [0.0, 0.0], "strain_along_the_normal_percent": 0.0}, "C": {"atoms": {"C": 4}, "atoms_per_nm2": 7.1, "range_of_their_heights_A": 0.03}, "upper Mo": {"crystal": "bcc", "surface_cells": 8, "principal_strains_in_the_plane_percent": [0.0, 0.0], "strain_along_the_normal_percent": 0.0, "least_angle_between_its_closest_rows_and_those_of_the_crystal_below_deg": 0}, "the_conductor's_atoms_at_the_join_beyond_two_perfect_faces": 0}, "resistance": {"by_method": {"r²SCAN": {"conductance_per_fOhm_m2": 0.5918, "perfect_crystal's_ballistic_conductance_per_fOhm_m2": 1.16, "percent_of_channels_reflected": 48.9, "change_in_the_resistance_on_every_other_k_point_percent": -0.5}, "PBEsol": {"conductance_per_fOhm_m2": 0.6204, "perfect_crystal's_ballistic_conductance_per_fOhm_m2": 1.19, "percent_of_channels_reflected": 48.0, "change_in_the_resistance_on_every_other_k_point_percent": 0.3}, "LAK": {"conductance_per_fOhm_m2": 0.5614, "perfect_crystal's_ballistic_conductance_per_fOhm_m2": 1.12, "percent_of_channels_reflected": 49.7, "change_in_the_resistance_on_every_other_k_point_percent": -1.9}}, "range_across_methods_as_percent_of_their_mean": 13.5, "what_it_adds_to_a_via_of_10_by_10_nm_in_r²SCAN_ohm": 8.26}, "adhesion": {"the weakest cut": {"work_of_separation_J_m2": {"r²SCAN": 5.27, "PBEsol": 5.66, "RPBE": 4.55}, "C_atoms_on_each_half": {"lower": 2, "upper": 2}, "outer_layers_of_each_relaxed_half_ending_at_its_face": {"lower": "8 Mo / 8 Mo / 2 C", "upper": "8 Mo / 8 Mo / 2 C"}, "work_functions_of_the_parted_faces_in_r²SCAN_eV": {"lower half": 5.08, "upper half": 5.09}}}, "other_low_forms": [{"r²SCAN_energy_over_the_given_form_J_m2": 0.022, "r²SCAN_specific_resistance_fOhm_m2": 0.826}, {"r²SCAN_energy_over_the_given_form_J_m2": 0.069, "r²SCAN_specific_resistance_fOhm_m2": 0.787}], "with_copper_for_comparison": {"Cu(111) | about 7.5 C atoms per nm² | Cu(111)": {"specific_resistance_fOhm_m2": {"r²SCAN": 0.567, "PBEsol": 0.557, "LAK": 0.581}, "work_of_separation_J_m2": {"r²SCAN": 2.4, "PBEsol": 2.69, "RPBE": 1.56}}}, "bonds_and_charges_in_r²SCAN": {"C": {"its_atoms": {"C": {"atoms": 4, "mean_bader_charge_e": -1.5}}, "their_neighbours": {"C-C": {"shortest_A": 2.79}, "C-Mo": {"shortest_A": 2.05, "within_2.65_A": {"for_each_atom": 6.0, "mean_A": 2.11}}}, "the_leads'_atoms_that_it_touches_beyond_that_range": {"Mo": {"atoms": 14, "mean_bader_charge_e": 0.41}}}, "the leads' deeper relaxed planes": {"lower Mo": {"Mo": {"atoms": 16, "mean_bader_charge_e": 0.02}}, "upper Mo": {"Mo": {"atoms": 16, "mean_bader_charge_e": 0.02}}}, "net_bader_charge_e_per_nm2": {"C": -10.7}}, "notes": ["From the bottom up, the repeat's layers of atoms around the C are 8 Mo / 8 Mo / 4 C / 8 Mo / 8 Mo, with 2.3, 1.3, 1.3 and 2.3 Å between their mean heights. The plane there that the fewest bonds between the leads' atoms cross has 41% as many as in the lower crystal, counting a bond as fading from 2.81 to 3.14 Å."], "structure": {"about": "The relaxed slab. Its first 16 atoms and its next 16 are perfect crystal, which the lower and the upper lead continue.", "cell_A": [[7.7178, 0.0, 0.0], [2.5726, 7.2764, 0.0], [0.0, 0.0, 34.0]], "atoms_A": [["Mo", 5.145, 3.638, 8.728], ["Mo", 5.145, 6.367, 8.728], ["Mo", 2.573, 1.819, 8.728], ["Mo", 2.573, 4.548, 8.728], ["Mo", 0.0, 0.0, 8.728], ["Mo", 7.718, 2.729, 8.728], ["Mo", 7.718, 5.457, 8.728], ["Mo", 5.145, 0.91, 8.728], ["Mo", 6.432, 4.548, 6.5], ["Mo", 3.859, 0.0, 6.5], ["Mo", 3.859, 2.729, 6.5], ["Mo", 3.859, 5.457, 6.5], ["Mo", 1.286, 0.91, 6.5], ["Mo", 1.286, 3.638, 6.5], ["Mo", 9.004, 6.367, 6.5], ["Mo", 6.432, 1.819, 6.5], ["Mo", 0.94, 1.471, 24.711], ["Mo", 8.658, 4.199, 24.711], ["Mo", 8.658, 6.928, 24.711], ["Mo", 6.086, 2.38, 24.711], ["Mo", 6.086, 5.109, 24.711], ["Mo", 3.513, 0.561, 24.711], ["Mo", 3.513, 3.29, 24.711], ["Mo", 3.513, 6.018, 24.711], ["Mo", 7.372, 0.561, 26.939], ["Mo", 7.372, 3.29, 26.939], ["Mo", 7.372, 6.018, 26.939], ["Mo", 4.799, 1.471, 26.939], ["Mo", 4.799, 4.199, 26.939], ["Mo", 4.799, 6.928, 26.939], ["Mo", 2.227, 2.38, 26.939], ["Mo", 2.227, 5.109, 26.939], ["Mo", 1.364, 0.818, 15.286], ["Mo", 1.284, 3.507, 15.364], ["Mo", 8.984, 6.24, 15.361], ["Mo", 6.492, 1.758, 15.432], ["Mo", 6.344, 4.684, 15.547], ["Mo", 3.868, 0.17, 15.53], ["Mo", 3.854, 2.881, 15.521], ["Mo", 3.787, 5.558, 15.515], ["Mo", 2.597, 1.822, 13.156], ["Mo", 2.587, 4.548, 13.174], ["Mo", -0.005, -0.004, 13.154], ["Mo", 7.699, 2.754, 13.179], ["Mo", 7.703, 5.462, 13.186], ["Mo", 5.13, 0.926, 13.212], ["Mo", 5.133, 3.663, 13.235], ["Mo", 5.16, 6.361, 13.191], ["Mo", 3.861, 2.726, 10.954], ["Mo", 3.864, 5.45, 10.96], ["Mo", 1.285, 0.907, 10.957], ["Mo", 1.285, 3.64, 10.957], ["Mo", 8.998, 6.369, 10.951], ["Mo", 6.422, 1.824, 10.955], ["Mo", 6.423, 4.55, 10.953], ["Mo", 3.858, -0.004, 10.96], ["Mo", 4.72, 4.293, 18.154], ["Mo", 4.87, 6.83, 17.924], ["Mo", 2.23, 2.23, 17.918], ["Mo", 2.216, 4.941, 17.91], ["Mo", 7.458, 0.427, 17.893], ["Mo", 7.31, 3.353, 18.008], ["Mo", 7.39, 6.148, 18.079], ["Mo", 4.8, 1.604, 18.076], ["Mo", 3.488, 3.289, 20.283], ["Mo", 3.497, 6.027, 20.248], ["Mo", 0.951, 1.448, 20.205], ["Mo", 8.672, 4.185, 20.227], ["Mo", 8.671, 6.925, 20.253], ["Mo", 6.103, 2.357, 20.26], ["Mo", 6.09, 5.115, 20.285], ["Mo", 3.497, 0.563, 20.266], ["Mo", 2.224, 2.384, 22.485], ["Mo", 2.226, 5.114, 22.479], ["Mo", 7.38, 0.56, 22.486], ["Mo", 7.381, 3.286, 22.484], ["Mo", 7.377, 6.018, 22.488], ["Mo", 4.8, 1.47, 22.482], ["Mo", 4.799, 4.203, 22.482], ["Mo", 4.793, 6.936, 22.479], ["C", 8.14, 4.801, 16.707], ["C", 5.661, 0.31, 16.733], ["C", 8.211, 1.998, 16.714], ["C", 5.591, 3.113, 16.726]]}, "run_times": ["r²SCAN relaxation of a bulk crystal, in our DFT code (1 atoms): 4 s on 8 vCPUs (AMD EPYC).", "r²SCAN relaxation of the bulk crystals on their common plane lattice, in our DFT code (1 atoms): 9 s on 16 vCPUs (AMD EPYC).", "search for the stack's forms with the learned potentials PET-MAD-XS and PET-MAD, 4 runs (84 atoms): 750 to 1,108 s each on 16 vCPUs (AMD EPYC).", "r²SCAN relaxation of the stack, in our DFT code, 12 runs (83 to 84 atoms): 16 to 23 s each on one H200.", "r²SCAN single point of a strained bulk crystal, in our DFT code (1 atoms): 15 s on 16 vCPUs (AMD EPYC).", "r²SCAN single point, in our DFT code, 5 runs (42 to 84 atoms): 23 to 46 s each on one H200.", "search for the weakest cut with the learned potentials PET-MAD-XS and PET-MAD, 2 runs (84 atoms): 155 to 263 s each on 16 vCPUs (AMD EPYC, Intel Xeon).", "r²SCAN relaxation of one of the parted halves, in our DFT code, 11 runs (41 to 43 atoms): 11 to 18 s each on one H200.", "r²SCAN relaxation of one of the parted halves, in our DFT code (43 atoms): 10 s on one H100.", "PBEsol relaxation of a bulk crystal, in our DFT code (1 atoms): 6 s on 8 vCPUs (AMD EPYC).", "PBEsol single point, in our DFT code, 3 runs (42 to 84 atoms): 15 to 25 s each on one H200.", "RPBE relaxation of a bulk crystal, in our DFT code (1 atoms): 6 s on 8 vCPUs (AMD EPYC).", "RPBE single point, in our DFT code, 3 runs (42 to 84 atoms): 14 to 20 s each on one H200.", "r²SCAN transmission in our DFT code (164 atoms): 71 s on one H100.", "PBEsol transmission in our DFT code (164 atoms): 68 s on one H200.", "LAK transmission in our DFT code (164 atoms): 95 s on one H200.", "r²SCAN transmission in our DFT code, 2 runs (164 atoms): 67 to 81 s each on one H200."]}